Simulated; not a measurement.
{"formula": "CsNa(BF4)2", "space_group": "R-3", "property": "band gap", "method": {"name": "HSE06, without phonons or spin–orbit coupling, but for the values that name the coupling", "program": "dft"}, "structure": {"cell": {"a": 5.218, "c": 23.284}, "sites": [["Cs", "3a", 0, 0, 0], ["Na", "3b", 0, 0, 0.5], ["B", "6c", 0, 0, 0.2425], ["F", "6c", 0, 0, 0.3031], ["F", "18f", 0.0317, 0.2686, 0.2234]], "relaxed_in": "r²SCAN", "starting_structure": "a calculated one, made by putting other elements into a structure from the Materials Project or the Crystallography Open Database and relaxing it with the learned potential PET-OMat"}, "values": {"band_gap_eV": 10.21, "gap_type": "direct", "valence_top_at": "Γ", "conduction_bottom_at": "Γ", "least_direct_gap_eV": 10.21, "band_gap_with_spin_orbit_eV": 10.18}, "ground_state": {"method": "r²SCAN", "program": "dft", "energy_above_hull_meV_per_atom": 5, "band_gap_eV": 8.86, "magnetic_order": "none"}, "notes_on_the_results": {"notes": ["The gap with spin–orbit coupling is HSE06's, less the 0.03 eV that the coupling takes from the gap in r²SCAN on this structure."], "on_the_method": {"known_error": "In our tests on 19 halides to which it gave over 6 eV, HSE06 was 2 eV narrower than the measured gap on average."}}, "run_times": {"this_property": ["HSE06 single point (12 atoms, 32 k-points): 10 s on 16 vCPUs (Intel Xeon).", "r²SCAN+SOC single point with band energies (12 atoms, 49 k-points, with a search for the band edges over many further k-points): 8 s on 16 vCPUs (AMD EPYC).", "Together these used 4.8 vCPU-minutes.", "Of these, the runs added for a study of the band edges with spin–orbit coupling (methods run: r²SCAN+SOC) used 2.1 vCPU-minutes.", "A calculation may also rest on runs that weren't added for it."]}}